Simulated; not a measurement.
{"formula": "CsLiCeS3", "space_group": "P2_1/m", "property": "band gap under pressure", "method": {"name": "r²SCAN+rVV10, from cells of slightly less and more volume with the shape and atoms relaxed, at 0 K", "program": "dft", "known_error": "In our tests of r²SCAN on nine mostly stiff crystals without moments, the gap's dE/d ln V was on average 1.0 eV from the measured one and its dE/dP 7 meV per GPa, though a soft crystal's error per GPa can be many times that."}, "notes": ["The remaining notes are on the crystal's structure and ground state.", "r²SCAN leaves the 4f electron of trivalent Ce at the Fermi level, which can make an insulator a metal. A partly filled 4f shell has several states in r²SCAN, and a calculation can end in one that is up to 0.1 eV per atom above the lowest.", "The gap in r²SCAN+rVV10 is typically 20 to 30% too narrow, by our tests."], "caution": "Some of these results are doubtful; see the notes after them.", "structure": {"cell": {"a": 9.105, "b": 4.166, "c": 9.547, "beta": 109.12}, "sites": [["Cs", "2e", 0.2165, 0.25, 0.2613], ["Li", "2e", 0.0783, 0.25, 0.5965], ["Ce", "2e", 0.6818, 0.25, 0.1543], ["S", "2e", 0.133, 0.25, 0.8648], ["S", "2e", 0.5233, 0.25, 0.8512], ["S", "2e", 0.8067, 0.25, 0.4445]], "relaxed_in": "r²SCAN+rVV10", "starting_structure": "a calculated one from the Alexandria database"}, "values": {"gap_slope_with_pressure_meV_per_GPa": 24.7, "gap_slope_with_log_volume_eV": -0.67, "least_direct_gap_slope_with_log_volume_eV": -0.67, "hydrostatic_bulk_modulus_GPa": 27.0}, "ground_state": {"method": "r²SCAN+rVV10", "program": "dft", "energy_above_hull_meV_per_atom": 18, "band_gap_eV": 1.29, "magnetic_order": "none"}, "notes_on_the_results": {"notes": ["With 2% less and more volume (steps of 0.02 in ln V), and the shape and atoms relaxed, the pressure changes by +0.56 and −0.52 GPa, which is a bulk modulus of 27.0 GPa. Each 1% of volume changes a by 0.58%, b by 0.17% and c by 0.34%, and the angles too.", "The r²SCAN+rVV10 gap changes by +12 meV when squeezed and by −15 meV when stretched, so dE/d ln V is −0.67 eV and dE/dP is 24.7 meV per GPa.", "The gap stays direct, so the least direct gap has nearly the same slope.", "A slope of under 1 eV in the volume is within the method's error, so even its sign is unsure.", "The remaining notes are on the crystal's structure and ground state.", "Its Ce comes out tetravalent, with no moment, which is doubtful in a compound without N, O, F or Cl: in our tests Ce was trivalent in all 30 such compounds that had a gap and a measured structure, though most of their formulas ask for that. So the real crystal, if it exists, may have moments on Ce, and then a narrower gap or none, whatever the method's usual error."]}, "run_times": {"this_property": ["r²SCAN+rVV10 relaxation in a fixed cell, 7 runs (12 atoms, 120 k-points): from 12 s to 36 s (both of those: 4 steps) on 16 vCPUs (Intel Xeon), summing to 2.9 min.", "r²SCAN+rVV10 single point with band energies, 3 runs (12 atoms, 32 k-points, bands at 57 k-points): 5 to 28 s each on 16 vCPUs, summing to 47 s.", "Together these used 58 vCPU-minutes."]}}